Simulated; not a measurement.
{"formula": "C15H19NO4S", "space_group": "P2_1", "property": "orbital make-up of the electronic states", "method": {"name": "r²SCAN+rVV10, with Löwdin's projections of the states", "program": "our DFT code", "known_error": "In our tests on 61 crystals, our DFT code and VASP agreed within 0.05 eV on a centre and 1 point on a share nine times in ten, but another choice of orbitals often changes a share by 10 to 60% of itself, and typically moves a centre by 0.1 eV, or by 0.3 for an early metal's d and 0.7 for a metal's p."}, "notes": ["Our DFT code projects the states on free atoms' orbitals, made orthogonal by Löwdin's method, and our own script averages over energy, so counts and shares are approximate.", "A shell's centre is the mean energy of the middle 80% of its filled states, over all its element's atoms, and its marks are the means around their 10% and 90% points. Its count includes its share of the bonds, so a formally empty shell has one too.", "Energies are from the valence-band top, and states are counted down to −12 eV. A shell may have gaps between its marks, so its centre is a mean and needn't be a level. Weight in a distant band can pull a mark far out, and the centre too.", "The shares of the highest filled and the lowest empty state are means over any states that are degenerate with them. Those within 0.3 eV can differ, since a flatter band nearby can outweigh that state.", "The rest of the states lies in shells that aren't named, such as most elements' outer s, or in no orbital, as between the atoms.", "The remaining notes are on the crystal's structure and ground state.", "In a crystal of molecules, the gap in r²SCAN+rVV10 was typically 35 to 45% narrower than by G₀W₀ in our tests."], "caution": "Some of these results are doubtful; see the notes after them.", "values": {"filled_shells": {"C 2p": {"electrons_per_atom": 2.7, "centre_eV": -4.82, "lower_mark_eV": -8.9, "upper_mark_eV": -1.6}, "H 1s": {"electrons_per_atom": 0.6, "centre_eV": -5.03, "lower_mark_eV": -9.1, "upper_mark_eV": -2.7}, "O 2p": {"electrons_per_atom": 4.6, "centre_eV": -4.04, "lower_mark_eV": -8.4, "upper_mark_eV": -1.3}, "N 2p": {"electrons_per_atom": 3.3, "centre_eV": -5.0, "lower_mark_eV": -10.1, "upper_mark_eV": -0.5}, "S 3p": {"electrons_per_atom": 4.0, "centre_eV": -2.18, "lower_mark_eV": -5.8, "upper_mark_eV": -0.1}}, "shares_within_0.3_eV_of_the_valence_band_top_percent": {"S 3p": 68, "C 2p": 16, "H 1s": 5, "O 2p": 4, "N 2p": 4, "the rest": 2}, "shares_within_0.3_eV_of_the_conduction_band_bottom_percent": {"C 2p": 77, "S 3p": 9, "O 2p": 2, "H 1s": 2, "the rest": 9}, "shares_of_the_highest_filled_state_percent": {"S 3p": 79, "C 2p": 9, "H 1s": 6, "O 2p": 3, "N 2p": 1, "the rest": 2}, "shares_of_the_lowest_empty_state_percent": {"C 2p": 80, "S 3p": 8, "H 1s": 2, "O 2p": 1, "N 2p": 1, "the rest": 9}}, "structure": {"cell": {"a": 10.097, "b": 6.126, "c": 11.821, "beta": 101.23}, "sites": [["C", "2a", 0.0065, 0.017, 0.2281], ["C", "2a", 0.018, 0.3498, 0.8533], ["C", "2a", 0.0593, 0.7168, 0.7946], ["C", "2a", 0.1001, 0.9829, 0.342], ["C", "2a", 0.1066, 0.3832, 0.9575], ["C", "2a", 0.1483, 0.7498, 0.8989], ["C", "2a", 0.1719, 0.5834, 0.9803], ["C", "2a", 0.1933, 0.7395, 0.5142], ["C", "2a", 0.2865, 0.7301, 0.4267], ["C", "2a", 0.2937, 0.5, 0.3785], ["C", "2a", 0.3082, 0.9573, 0.2618], ["C", "2a", 0.3503, 0.2754, 0.7286], ["C", "2a", 0.4379, 0.6581, 0.7618], ["C", "2a", 0.4928, 0.8663, 0.0867], ["C", "2a", 0.4679, 0.4173, 0.7858], ["H", "2a", 0.034, 0.6952, 0.1648], ["H", "2a", 0.0389, 0.8478, 0.7316], ["H", "2a", 0.114, 0.1369, 0.39], ["H", "2a", 0.124, 0.254, 0.0213], ["H", "2a", 0.1944, 0.5887, 0.563], ["H", "2a", 0.1973, 0.907, 0.917], ["H", "2a", 0.2206, 0.8762, 0.5735], ["H", "2a", 0.239, 0.6103, 0.0626], ["H", "2a", 0.2417, 0.3256, 0.2422], ["H", "2a", 0.2609, 0.316, 0.7635], ["H", "2a", 0.3295, 0.3004, 0.6354], ["H", "2a", 0.3896, 0.7735, 0.4682], ["H", "2a", 0.3378, 0.6938, 0.7788], ["H", "2a", 0.3742, 0.1032, 0.7459], ["H", "2a", 0.408, 0.9664, 0.045], ["H", "2a", 0.4391, 0.6952, 0.6716], ["H", "2a", 0.4206, 0.3979, 0.9538], ["H", "2a", 0.4663, 0.6943, 0.0743], ["H", "2a", 0.4887, 0.2626, 0.184], ["O", "2a", 0.2285, 0.478, 0.2711], ["O", "2a", 0.2736, 0.104, 0.1904], ["O", "2a", 0.3541, 0.3545, 0.437], ["O", "2a", 0.4223, 0.8443, 0.2725], ["N", "2a", 0.2334, 0.8896, 0.338], ["S", "2a", 0.0271, 0.7828, 0.4276]], "relaxed_in": "r²SCAN+rVV10", "starting_structure": "a measured one from the Crystallography Open Database"}, "ground_state": {"method": "r²SCAN+rVV10", "program": "our DFT code", "energy_above_hull_meV_per_atom": 153, "magnetic_order": "none"}, "notes_on_the_results": {"notes": ["What a shell has below the lowest energy that is counted, as in the 2s bands of N, O and F, is left out, so its count can be short. That limit may run through a band here, so the marks and centres of N 2p may depend on it.", "The remaining notes are on the crystal's structure and ground state.", "Its volume ends 9% smaller than in the measured structure from which it began. The calculation leaves out thermal and zero-point expansion."]}, "run_times": {"this_property": ["Our DFT code, r²SCAN+rVV10 single point with density of states (80 atoms, 36 k-points, 270-point k-mesh for the density of states): 4.7 min on 16 vCPUs (Intel Xeon)."]}}